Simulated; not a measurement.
{"formula": "LaCrRuP2", "space_group": "I-4m2", "property": "orbital make-up of the electronic states", "method": {"name": "r²SCAN, with Löwdin's projections of the states", "program": "our DFT code", "known_error": "In our tests on 61 crystals, our DFT code and VASP agreed within 0.05 eV on a centre and 1 point on a share nine times in ten, but another choice of orbitals often changes a share by 10 to 60% of itself, and typically moves a centre by 0.1 eV, or by 0.3 for an early metal's d and 0.7 for a metal's p."}, "notes": ["Our DFT code projects the states on free atoms' orbitals, made orthogonal by Löwdin's method, and our own script averages over energy, so counts and shares are approximate.", "A shell's centre is the mean energy of the middle 80% of its filled states, over all its element's atoms, and its marks are the means around their 10% and 90% points. Its count includes its share of the bonds, so a formally empty shell has one too.", "Energies are from the Fermi level, and states are counted down to −12 eV, or −17 for La 5d, Cr 3d and P 3p. A shell may have gaps between its marks, so its centre is a mean and needn't be a level. Weight in a distant band can pull a mark far out, and the centre too.", "Densities of states are of both spins, and are converged to about 5%, except beside narrow peaks and in dips. Those at the Fermi level are averaged over about 0.1 eV, so beside a steep edge they take in its tail.", "The rest of the states lies in shells that aren't named, such as most elements' outer s, or in no orbital, as between the atoms. Most metals' empty p shells aren't projected on, so their neighbours' counts and shares take in part of that weight.", "The d shell of La is wide enough to take in part of the neighbours' states, so its weight in the filled states and at the Fermi level can be too high.", "The f shell of La is empty in the free atom, so its count is mixed in from other states, and its weight in the filled states and at the Fermi level depends much on the projection.", "The remaining notes are on the crystal's structure and ground state.", "r²SCAN puts the magnetic metals Cr, Fe and Co too low in energy beside many of their compounds, so one that has been made can seem unstable, most of all where that element is among its competing phases.", "r²SCAN can give a metal moments that are too large, or that the real one lacks, and can choose the wrong order."], "values": {"filled_shells": {"La 5d": {"electrons_per_atom": 2.1, "centre_eV": -2.84, "lower_mark_eV": null, "upper_mark_eV": -0.3}, "La 4f": {"electrons_per_atom": 0.2, "centre_eV": -1.91, "lower_mark_eV": -5.6, "upper_mark_eV": -0.2}, "Cr 3d": {"electrons_per_atom": 5.1, "centre_eV": -2.33, "lower_mark_eV": -5.4, "upper_mark_eV": -0.7}, "Ru 4d": {"electrons_per_atom": 7.4, "centre_eV": -3.02, "lower_mark_eV": -5.8, "upper_mark_eV": -0.9}, "P 3p": {"electrons_per_atom": 3.5, "centre_eV": -4.3, "lower_mark_eV": -5.8, "upper_mark_eV": -1.7}}, "states_at_the_fermi_level_per_eV_per_atom": 0.35, "mean_states_per_eV_per_atom_in_ranges_from_the_fermi_level": {"−1.5 to 0 eV": 0.67, "−0.3 to 0 eV": 0.55, "0 to 0.3 eV": 0.28, "0 to 1.5 eV": 0.72}, "shares_at_the_fermi_level_percent": {"Ru 4d": 25, "La 5d": 25, "Cr 3d": 19, "P 3p": 18, "La 4f": 4, "the rest": 9}, "states_at_the_fermi_level_per_eV_per_atom_of_its_element": {"La 5d": 0.43, "La 4f": 0.077, "Cr 3d": 0.34, "Ru 4d": 0.43, "P 3p": 0.16}}, "structure": {"cell": {"a": 3.955, "c": 11.35}, "sites": [["La", "2a", 0, 0, 0], ["Cr", "2c", 0, 0.5, 0.25], ["Ru", "2d", 0, 0.5, 0.75], ["P", "4e", 0, 0, 0.3609]], "relaxed_in": "r²SCAN", "starting_structure": "a calculated one from the Alexandria database"}, "ground_state": {"method": "r²SCAN", "program": "our DFT code", "energy_above_hull_meV_per_atom": 57, "magnetic_order": "antiferromagnetic"}, "notes_on_the_results": {"notes": ["Part of La 5d lies far down, among the s bands, which pull its lower mark down to −8.6 eV, so that isn't given as a value.", "Within 1.5 eV of the Fermi level the density of states, per eV and atom and averaged over about 0.1 eV, is highest (1.52) at +1.35 eV. Within 1.5 eV of the Fermi level it is lowest (0.28) at +0.15 eV."]}, "run_times": {"this_property": ["Our DFT code, r²SCAN single point with density of states (10 atoms, 243 k-points, 1,734-point k-mesh for the density of states, spin-polarised): 43 s on 16 vCPUs (AMD EPYC)."]}}